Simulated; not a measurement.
{"formula": "CsRb3Tl2Br6", "space_group": "C2/m", "property": "effective masses", "method": {"name": "r²SCAN+rVV10 without spin–orbit coupling or phonons, as the bare bands' conductivity masses, averaged over each edge's carriers at 300 K", "program": "The DFT code and BoltzTraP2 26.3.1"}, "notes": ["A carrier's mass is the harmonic mean over directions.", "The distance to the next band is the least at one k-point, among the states within 0.1 eV of the edge.", "Spin–orbit coupling on its heavy atoms can change the masses markedly.", "Coordinates of k are in the reciprocal axes of the conventional cell.", "The remaining notes are on the crystal's structure and ground state.", "Without spin–orbit coupling, the gap in r²SCAN+rVV10 of a halide of Tl or Pb is typically about 10% too narrow.", "With spin–orbit coupling a gap in r²SCAN+rVV10 is usually too narrow, so it needn't be nearer the real one than the gap without."], "caution": "Some of these results are doubtful; see the notes after them.", "structure": {"cell": {"a": 21.064, "b": 4.822, "c": 9.684, "beta": 103.62}, "sites": [["Cs", "2a", 0, 0, 0], ["Rb", "2c", 0, 0, 0.5], ["Rb", "4i", 0.3348, 0, 0.1701], ["Tl", "4i", 0.331, 0, 0.664], ["Br", "4i", 0.1687, 0, 0.5777], ["Br", "4i", 0.1716, 0, 0.0906], ["Br", "4i", 0.4968, 0, 0.7359]], "relaxed_in": "r²SCAN+rVV10", "starting_structure": "a calculated one from the Alexandria database"}, "values": {"electron_mass_mₑ": 0.62, "electron_masses_by_direction_mₑ": {"along b": 0.39, "normal to the ab plane": 0.63, "along a": 1.4}, "electron_density_of_states_mass_mₑ": 0.66, "effective_density_of_conduction_states_at_300_K_per_cm3": 1.3e+19, "conduction_bottom_at": "zone-boundary point k = (1, 0, −0.5)", "distance_to_the_next_conduction_band_eV": 0.18, "hole_mass_mₑ": 5.9, "hole_masses_by_direction_mₑ": {"at 27° from c": 4.9, "along b": 5.3, "at 14° from [101]": 8.4}, "hole_density_of_states_mass_mₑ": 8.6, "effective_density_of_valence_states_at_300_K_per_cm3": 6.3e+20, "valence_top_at": "zone-boundary point k = (1, 0, −0.5)", "distance_to_the_next_valence_band_eV": 0.0}, "ground_state": {"method": "r²SCAN+rVV10", "program": "dft", "energy_above_hull_meV_per_atom": 29, "magnetic_order": "none"}, "notes_on_the_results": {"on_the_method": {"known_error": "We have no test on bands as narrow as its holes', whose masses depend strongly on the functional, and whose real carriers often hop as small polarons."}}, "run_times": {"this_property": ["r²SCAN+rVV10 single point with band energies, 5 runs (12 atoms, 24 k-points): from 9 s (bands at 276 k-points) to 28 s (bands at 320 k-points) on 16 vCPUs, summing to 80 s.", "BoltzTraP2, band interpolation and Boltzmann transport (12 atoms, 4 bands, 543 irreducible k-points): 4 s on 4 vCPUs (Intel Xeon).", "Together these used 22 vCPU-minutes."]}}